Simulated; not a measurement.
{"formula": "MgMoO4·H2O", "space_group": "P-1", "property": "point defect", "of": {"defect": "Mo on Mg's site"}, "method": {"name": "r²SCAN supercell at one k-point, searched from several starting structures in PBEsol, relaxed in VASP, given its energies by single points in our DFT code, corrected for its size, and set against HSE06's band edges", "program": "VASP 6.6.1 for the supercells' structures, with our DFT code for their energies, our DFT code for the band edges and the permittivity, our DFT code for the search for higher spins, and pydefect 0.10.1 for the correction", "known_error": "This sort of defect wasn't checked systematically, but donors' levels deeper than 0.1 eV were 0.4 eV from measured ones on average, and anion vacancies' 0.6 eV; formation energies were 0.5 eV off for Schottky and Frenkel pairs, nearly all in halides, and a like calculation of neutral oxygen vacancies was 0.8 eV off. All those tests but the oxygen vacancies' had VASP's energies for the supercells, and not our DFT code's. For those energies the cells weren't relaxed again in our DFT code, which would usually change the energies only slightly. A capture's relaxation and emission peak are more sensitive to that."}, "notes": ["Charges from +4 to −2 were calculated, in a supercell of 90 atoms whose images lie 9.8 Å apart. There, at one mean-value k-point, away from Γ, VASP relaxed 32 defect structures with PBEsol, and then, with r²SCAN, the best at each charge that the defect held. A relaxation stops, often at its first step in the second functional, once it is predicted to gain under 4 meV more in the first or 8 meV in the second, and that gain is counted. One that runs out of steps may have up to 50 meV left. The size correction (after Kumagai and Oba) uses a static permittivity of 5.4 to 7.4 by axis.", "The remaining notes are on the crystal's structure and ground state.", "In a wide-gap oxide of Ti, V, Nb, Ta, Mo or W, the gap in r²SCAN is typically 0 to 15% below the measured edge of absorption, by our tests."], "caution": "Some of these results are doubtful; see the notes after them.", "structure": {"cell": {"a": 5.656, "b": 5.832, "c": 6.889, "alpha": 100.8, "beta": 95.12, "gamma": 106.34}, "sites": [["Mg", "2i", 0.1405, 0.2092, 0.1937], ["Mo", "2i", 0.2449, 0.3787, 0.7489], ["O", "2i", 0.1202, 0.1386, 0.8758], ["O", "2i", 0.1428, 0.2687, 0.4944], ["O", "2i", 0.1425, 0.6342, 0.8303], ["O", "2i", 0.4085, 0.0295, 0.2173], ["O", "2i", 0.4243, 0.5292, 0.2066], ["H", "2i", 0.3691, 0.8525, 0.1895], ["H", "2i", 0.424, 0.9057, 0.8126]], "relaxed_in": "r²SCAN", "starting_structure": "a measured one from the Crystallography Open Database"}, "values": {"host_band_gap_eV": 5.69, "stable_charges": null, "transition_levels": [{"charges": "+3/+2", "above_valence_band_eV": 1.55, "below_conduction_band_eV": 4.14}, {"charges": "+2/+1", "above_valence_band_eV": 2.54, "below_conduction_band_eV": 3.16}, {"charges": "+1/0", "above_valence_band_eV": 4.61, "below_conduction_band_eV": 1.08}, {"charges": "0/-1", "above_valence_band_eV": 5.26, "below_conduction_band_eV": 0.43}], "formation_energy_with_fermi_level_at_valence_band_top_eV": {"+3": -5.87, "+2": -4.32, "+1": -1.78, "0": 2.83, "-1": 8.09, "-2": 13.87}, "formation_energy_with_fermi_level_in_mid_gap_eV": 1.07, "growth_for_these_energies": {"favours_the_defect": "most", "chemical_potentials_from_elements_at_0_K_eV": {"Mo": -2.94, "Mg": -4.76}, "in_equilibrium_with": ["H₂ gas at 1000 K and 1 bar", "solid MgMoO₄ from the Materials Project", "solid Mo₄O₁₁ from OQMD"]}, "opposite_growth": {"chemical_potentials_from_elements_at_0_K_eV": {"Mo": -5.49, "Mg": -5.16}, "in_equilibrium_with": ["O₂ gas at 1000 K and 1 bar", "solid H₂O from the Materials Project", "solid Mg₃Mo₂O₈(OH)₂ (structure by analogy)"], "adds_to_formation_energy_eV": 2.16}, "unpaired_electrons": {"+3": 1, "+2": 2, "+1": 3, "0": null, "-1": null}, "capture_of_a_carrier": {"charge_before": 2, "captures": "electron", "zero_phonon_line_eV": 3.16, "relaxation_energy_eV": 0.84, "mean_phonon_energy_meV": 87, "huang_rhys_factor": null, "classical_barrier_to_nonradiative_capture_eV": null, "emission_peak_if_radiative_eV": 2.31, "emission_width_at_300_K_eV": 0.66}}, "ground_state": {"method": "r²SCAN", "program": "our DFT code", "energy_above_hull_meV_per_atom": 0, "magnetic_order": "none"}, "notes_on_the_results": {"notes": ["Aligned by the mean electrostatic potential, HSE06's valence-band top lies 0.74 eV below r²SCAN's, and its conduction-band bottom 0.38 eV above r²SCAN's, whose gap is 4.57 eV with the supercell's settings. Unless it is said below, a deep level stays put while those edges move, so its depth changes by that edge's shift.", "The formation energies and levels are from single points in our DFT code with r²SCAN, at the same k-point, on the structures that VASP relaxed: the perfect cell's and the defect's at charges of +4, +3, +2, +1, 0, −1 and −2. The elements' energies are our DFT code's too, as the chemical potentials are. The structures, the spins, the orbitals that decide which states count and the relaxation that follows a capture are VASP's. So are r²SCAN's own gap and band edges above, and the energy by which the perfect crystal traps a carrier, which therefore compares only roughly with the energies here.", "At a charge of +4, it has 6 O at 1.81 to 2.17 Å, where Mg had 6 O at 2.03 to 2.14 Å, and 2 H atoms have moved 0.8 to 0.9 Å off their sites. At a charge of +3, with one unpaired electron and 76% of the atoms' spin on one Mo, it has 6 O at 1.85 to 2.17 Å, where Mg had 6 O at 2.03 to 2.14 Å, and 3 H atoms have moved 0.8 Å off their sites. At a charge of +2, with two unpaired electrons and 81% of the atoms' spin on one Mo, it has 6 O at 1.89 to 2.18 Å, where Mg had 6 O at 2.03 to 2.14 Å, and 2 H atoms have moved 0.8 Å off their sites. At a charge of +1, with three unpaired electrons and 80% of the atoms' spin on one Mo, it has 6 O at 2.01 to 2.16 Å, where Mg had 6 O at 2.03 to 2.14 Å, and 2 H atoms have moved 0.7 Å off their sites. At a charge of 0, with two unpaired electrons and 81% of the atoms' spin on one Mo, it has 6 O at 2.00 to 2.16 Å, where Mg had 6 O at 2.03 to 2.14 Å.", "Where a closed shell's last filled and first empty orbitals lay close in energy and were at least partly localised, our DFT code relaxed it in r²SCAN both without spin and as a triplet. For the charge of −2, where they lay 0.33 eV apart, the triplet was then relaxed in VASP too, and there it lies 0.21 eV lower than the closed shell, and so takes its place. The same test on that triplet gave a quintet, which lies 0.07 eV higher than the triplet. So the spin at −2 is unsure in r²SCAN. No state with opposed spins and no net moment was sought.", "At a charge of +2 the defect can capture an electron from the conduction-band bottom, which frees 3.16 eV. The atoms then move, by 1.5 amu^½ Å in mass-weighted distance, and give 0.84 eV to phonons, so the emission peaks at 2.31 eV. Of that relaxation, 0.34 eV is the correction for the cell's size, mostly for the ions' polarisation beyond it. The motion and its forces are only those within the cell. By the forces that set off that motion, the phonons' mean energy is 87 meV. That makes the band 0.64 eV wide at half its height in the cold, and 0.66 eV at 300 K. The classical barrier to capture and the Huang–Rhys factor are too sensitive to the small forces that were left on the initial structure to be given. Any error in HSE06's gap passes into these energies. Stiff modes rule the phonons' mean energy, so a Huang–Rhys factor made from it would be a lower bound. This isn't the light of a transition within Mo's own d or f shells, which wasn't calculated. The electron is taken from its band's edge, though by this method it first traps itself in this crystal, by 1.00 eV, which would lower the zero-phonon line by as much. In our tests in GaN, this method's emission peaks were 0.15 to 0.9 eV too low.", "Where Mo has a partly filled d or f shell, its levels are less sure, since r²SCAN misplaces such a shell. The spin isn't settled, since with four unpaired electrons the charge of 0 lies only about 0.12 eV higher than with two; and with three unpaired electrons the charge of −1 lies only about 0.14 eV higher than with one.", "At a charge of +4, but for the move of the valence-band top to HSE06's, holes are bound hardly more deeply than in the perfect crystal, if at all, and may lie on the host. So that charge isn't counted. A separate search, for the crystal's doping limits, found this defect lower, with a formation energy at the valence-band top of −6.65 eV at a charge of +4 (for a charged state, that is VASP's energy plus the two codes' difference in this study). So which charges are stable isn't settled, nor is any level or energy that this undercuts. Whether a charge more positive than +3 is stable isn't known, since that turns on an energy that this method can't give.", "These numbers aren't settled, and are only for information. The charges that came out stable are +4, +3, +2, +1, 0 and −1. With the Fermi level at the valence-band top, the formation energy came out at −6.49 eV at a charge of +4. Counted from the valence-band top, the runs put the level (+4/+3) at 0.63 eV.", "H₂ and O₂ are taken as no richer than at 1000 K and 1 bar, and all else is at 0 K. With the Fermi level less than 2.16 eV above the valence-band top its energy is below zero, so it would form until it had pushed the Fermi level back.", "The size correction reaches 2.9 eV, so the energy at a charge of +3 is less sure. By this method, the last electron at a charge of −1 is bound hardly more deeply, if at all, than one that traps itself in the perfect crystal, which gains 1.00 eV with its self-interaction avoided. So it may belong or pass to the host, and that charge may not be stable. Its structure at a charge of −1 isn't described here, and may differ by bonds that are broken or made. Each charge's spin was chosen at a k-point that splits degenerate levels, and in PBEsol unless another came close there or a triplet was run as above, so a higher one may be the true one. Only the nearest neighbours are listed, so longer bonds may be left out. In such a compound of Mo, HSE06's gap may be too wide as well as too narrow, and the levels' depths err with it. The edges' error also passes into the formation energies of charged states, and of those with a shallow or localised carrier."]}, "run_times": {"this_property": ["Our DFT code, r²SCAN single point (18 atoms, 48 k-points): 9 s on 4 vCPUs (AMD EPYC).", "Our DFT code, HSE06 single point with band energies (18 atoms, 30 k-points, bands at 4 k-points): 66 s on 16 vCPUs (AMD EPYC).", "Our DFT code, r²SCAN single point with band energies (18 atoms, 100 k-points, bands at 4 k-points): 9 s on 16 vCPUs (AMD EPYC).", "Our DFT code, r²SCAN DFPT Γ-point phonons, permittivity and Born charges with their ground state (18 atoms, 48 k-points, further k-points of its own for the field's response): 34 s on 16 vCPUs (AMD EPYC).", "pydefect, finite-size charge corrections, 37 runs: 2 to 3 s each on 4 vCPUs (AMD EPYC), summing to 83 s.", "Our DFT code, r²SCAN relaxation of a supercell's atoms, to compare its spins, 4 runs (90 atoms, 1 k-point): from 32 s (2 steps) to 29 min (spin-polarised, 12 steps) on 4 vCPUs (Intel Xeon), summing to 40 min.", "Our DFT code, r²SCAN single point, 8 runs (90 atoms, 1 k-point): from 23 s (charged cell) to 2.0 min (spin-polarised, charged cell) on 4 vCPUs (Intel Xeon), summing to 9.8 min.", "Its runs, timed or not, include those on the perfect crystal, and any on an element, but not those behind its hull of competing phases."]}}